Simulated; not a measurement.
{"property": "binding energies and charge levels of a defect pair", "host": "β-Si₃N₄", "formula": "Si3N4", "space_group": "P6_3/m", "defect": "C on a site of Si next to Ti on a site of Si", "symbol": "C_Si–Ti_Si", "method": "The defects' values and the gaps are calculated by DFT, and not measured. The main ones are the hybrid HSE06's, with PBE0's and r²SCAN's beside them where those were obtained. The program is the DFT code, a plane-wave PAW code, at 420 eV, with one mean-value k-point in each supercell. In every functional the cell is held at r²SCAN's lattice, and the host's sites and the distances between them are r²SCAN's. At each charge r²SCAN relaxed many starts in the small cell (sites, bonds made or broken, spins and random moves), and the best of those in the main cell. HSE06 then relaxed the best few at the charges that might be stable, with further starts where a carrier might settle on one atom. PBE0, whose gap is wider, relaxed HSE06's lowest states again. Charged cells have Kumagai and Oba's correction (Phys. Rev. B 89, 195205), by our own code, with the static permittivity. Band edges are the perfect crystal's in the same functional, a hybrid's from a coarse mesh plus r²SCAN's change to a fine one, and they aren't shifted to the measured gap. As a check of the size, r²SCAN's lowest structures were relaxed again in the large cell. There is no spin–orbit coupling, dispersion term or vibrational energy. Each run's spin is collinear and fixed. Open shells with no net spin were tried only on dangling bonds in a covalent crystal, or where some moments had turned over by themselves. Holes on separate anions were mostly tried only with parallel spins, so their net spin is undecided.", "known_error": "Against 60 measured levels of pairs, most of them in Si and none a deep one in an oxide, this method's HSE06 missed by 0.09 eV on average and by at most 0.42, so close levels or spins may be in the wrong order, and 14 of the 60 came out metastable or at or beyond a band's edge. Against 18 measured binding energies HSE06 missed by 0.21 eV on average and by at most 0.74, nearly always binding too strongly. Other functionals' values weren't checked against measurements. Levels in wide-gap oxides and nitrides are probably less sure, since they move with the share of exact exchange. The large cell moved about 95% of r²SCAN's levels and bindings by 0.09 eV or less, though it tends to move a layered host's further. Searching 61 defects again, with three times the random moves, found a lower state in HSE06 for 5 of them, by 0.2 to 0.5 eV, and at 7 of 183 stable charges.", "definitions": "The two parts are nearest neighbours of their kinds of site, and an interstitial lies beside its partner or on an atom beside it. A binding energy is the separate parts' energy less the pair's, so it's positive where they attract. At a fixed charge the parts share it in the cheapest way that their counted states allow, which may leave a hole (h⁺) or an electron (e⁻) to the crystal. At a given Fermi level each has its own stable charge, and electrons come and go at that level. A neutral defect is the lowest of its neutral state and its charged ones with their carriers given to the crystal, at the band's edge or self-trapped. Each charge has the lowest sites, shape and spin that were found for it, so a level may join states on unlike sites. Levels are thermodynamic. Stable charges, structures and unlabelled values are HSE06's. A level at or just beyond an edge is of a localised state, and may lie inside the real gap, above all where HSE06's is too narrow. Another functional's values are for the same charges, from its own valence band, and may lie outside its own gap. They're left out where no such state was obtained in it, or its lowest isn't counted. A state isn't counted if a carrier has over 30% of its weight spread on the far half of the atoms, so shallow, hydrogen-like levels are missing, and such a donor or acceptor shows as charged across the gap. Nor is one in which the host breaks down at an extreme charge, by joining its anions with more holes than the parts bring or by further atoms leaving their sites, though most that have a milder charge's shape do count, as do most pairs with v_O at +2. Such states weren't searched in full. A state's energy is its cell's less the perfect cell's, with its electrons exchanged at the valence band's top and no reservoir for its atoms. Its nearest atoms are in Å from its middle. An atom's moment is the spin in its share of the cell, which can be a neighbour's dangling bond's. A small v is a vacancy.", "notes_with_values_in_HSE06_unless_they_name_another_method": ["Some of these results are doubtful; see the notes after them."], "band_gap_eV": {"HSE06": 5.78, "PBE0": 6.54, "r2SCAN": 4.99}, "binding_energies": {"at_fixed_charge": [{"reaction": "C_Si(+1) + Ti_Si(0) → C_Si–Ti_Si(+1)", "binding_eV": {"HSE06": 0.64, "PBE0": 0.64, "r2SCAN": 0.64, "r2SCAN_in_the_large_cell": 0.66}}, {"reaction": "C_Si(0) + Ti_Si(0) → C_Si–Ti_Si(0)", "binding_eV": {"HSE06": 0.31, "PBE0": 0.31, "r2SCAN": 0.32, "r2SCAN_in_the_large_cell": 0.31}}, {"reaction": "C_Si(0) + Ti_Si(-1) → C_Si–Ti_Si(-1)", "binding_eV": {"HSE06": 0.56, "PBE0": 0.56, "r2SCAN": 0.67, "r2SCAN_in_the_large_cell": 0.69}}, {"reaction": "C_Si(-1) + Ti_Si(-1) → C_Si–Ti_Si(-2)", "binding_eV": {"HSE06": 0.7, "PBE0": 0.69, "r2SCAN": 0.88, "r2SCAN_in_the_large_cell": 0.88}}, {"reaction": "C_Si(-2) + Ti_Si(-1) → C_Si–Ti_Si(-3)", "binding_eV": {"HSE06": -0.02, "PBE0": -0.01, "r2SCAN": -0.03, "r2SCAN_in_the_large_cell": -0.05}}, {"reaction": "C_Si(-2) + Ti_Si(-2) → C_Si–Ti_Si(-4)", "binding_eV": {"HSE06": -0.14, "PBE0": -0.15, "r2SCAN": 0.12, "r2SCAN_in_the_large_cell": 0.04}}], "by_fermi_level_in_HSE06": [{"fermi_level": "the valence band's top", "reaction": "C_Si(+1) + Ti_Si(0) → C_Si–Ti_Si(+1)", "binding_eV": {"HSE06": 0.64}}, {"fermi_level": "mid-gap", "reaction": "C_Si(0) + Ti_Si(0) → C_Si–Ti_Si(0)", "binding_eV": {"HSE06": 0.31}}, {"fermi_level": "the conduction band's bottom", "reaction": "C_Si(-4) + Ti_Si(-2) → C_Si–Ti_Si(-4) + 2 e⁻", "binding_eV": {"HSE06": -0.89}}], "between_neutral_defects_in_HSE06": {"binding_eV": {"HSE06": 0.31}, "with_their_carriers_in_the_crystal": []}, "further_apart_in_r2SCAN": {"charge": 0, "about": "Some pairings beyond nearest neighbours, on the nearest pair's kinds of site, each relaxed once at its spin, with no search. A negative energy means that it's bound more strongly.", "pairings": [{"sites_apart_Å": 3.89, "energy_above_the_nearest_pair_eV": {"r2SCAN": 0.37}}]}}, "stable_charges_in_HSE06": [1, 0, -1, -2, -3, -4], "charge_transition_levels": [{"transition": "(+1/0)", "above_valence_band_eV": {"HSE06": 0.77, "PBE0": 1.15, "r2SCAN": 0.31, "r2SCAN_in_the_large_cell": 0.34}, "below_conduction_band_in_HSE06_eV": 5.0}, {"transition": "(0/-1)", "above_valence_band_eV": {"HSE06": 3.35, "PBE0": 3.72, "r2SCAN": 2.86, "r2SCAN_in_the_large_cell": 2.86}, "below_conduction_band_in_HSE06_eV": 2.42}, {"transition": "(-1/-2)", "above_valence_band_eV": {"HSE06": 4.17, "PBE0": 4.57, "r2SCAN": 3.34, "r2SCAN_in_the_large_cell": 3.36}, "below_conduction_band_in_HSE06_eV": 1.6}, {"transition": "(-2/-3)", "above_valence_band_eV": {"HSE06": 4.92, "PBE0": 5.29, "r2SCAN": 4.55, "r2SCAN_in_the_large_cell": 4.58}, "below_conduction_band_in_HSE06_eV": 0.86}, {"transition": "(-3/-4)", "above_valence_band_eV": {"HSE06": 5.52, "PBE0": 5.92, "r2SCAN": 4.6, "r2SCAN_in_the_large_cell": 4.69}, "below_conduction_band_in_HSE06_eV": 0.25}], "parts_alone": {"C_Si": {"stable_charges_in_HSE06": [1, 0, -2, -4], "charge_transition_levels": [{"transition": "(+1/0)", "above_valence_band_eV": {"HSE06": 0.44, "PBE0": 0.82, "r2SCAN": -0.01, "r2SCAN_in_the_large_cell": -0.01}, "below_conduction_band_in_HSE06_eV": 5.33}, {"transition": "(0/-2)", "above_valence_band_eV": {"HSE06": 4.26, "PBE0": 4.64, "r2SCAN": 3.59, "r2SCAN_in_the_large_cell": 3.6}, "below_conduction_band_in_HSE06_eV": 1.52}, {"transition": "(-2/-4)", "above_valence_band_eV": {"HSE06": 5.4, "PBE0": 5.79, "r2SCAN": 4.72, "r2SCAN_in_the_large_cell": 4.73}, "below_conduction_band_in_HSE06_eV": 0.38}], "levels_of_metastable_charges_between": [{"transition": "(0/-1)", "above_valence_band_eV": {"HSE06": 4.32, "PBE0": 4.7, "r2SCAN": 3.55, "r2SCAN_in_the_large_cell": 3.55}, "below_conduction_band_in_HSE06_eV": 1.46}, {"transition": "(-1/-2)", "above_valence_band_eV": {"HSE06": 4.2, "PBE0": 4.59, "r2SCAN": 3.63, "r2SCAN_in_the_large_cell": 3.65}, "below_conduction_band_in_HSE06_eV": 1.58}, {"transition": "(-2/-3)", "above_valence_band_eV": {"HSE06": 5.41, "PBE0": 5.8, "r2SCAN": 4.66, "r2SCAN_in_the_large_cell": 4.7}, "below_conduction_band_in_HSE06_eV": 0.36}, {"transition": "(-3/-4)", "above_valence_band_eV": {"HSE06": 5.39, "PBE0": 5.77, "r2SCAN": 4.77, "r2SCAN_in_the_large_cell": 4.75}, "below_conduction_band_in_HSE06_eV": 0.39}]}, "Ti_Si": {"stable_charges_in_HSE06": [0, -1, -2], "charge_transition_levels": [{"transition": "(0/-1)", "above_valence_band_eV": {"HSE06": 3.6, "PBE0": 3.98, "r2SCAN": 3.22, "r2SCAN_in_the_large_cell": 3.24}, "below_conduction_band_in_HSE06_eV": 2.18}, {"transition": "(-1/-2)", "above_valence_band_eV": {"HSE06": 5.4, "PBE0": 5.79, "r2SCAN": 4.75, "r2SCAN_in_the_large_cell": 4.78}, "below_conduction_band_in_HSE06_eV": 0.38}]}}, "states": [{"method": "HSE06", "charge": 2, "stable_for_fermi_levels_eV": null, "net_spin_μB": 2, "structure": "One C lies 0.76 Å from a 4-fold site of Si, with 3 N at 1.35 to 1.38 Å. One Ti lies on a 4-fold site of Si, with 4 N at 1.85 to 1.97 Å. Those two atoms are 2.98 Å apart. Its largest moments, in μB, are 1.41 on N and 0.14 on N.", "energy_eV": {"HSE06": -1472.129}, "of_which_Kumagai_Oba_correction_eV": 0.785}, {"method": "HSE06", "charge": 1, "stable_for_fermi_levels_eV": [0.0, 0.77], "net_spin_μB": 1, "structure": "One C lies 0.76 Å from a 4-fold site of Si, with 3 N at 1.36 to 1.39 Å. One Ti lies on a 4-fold site of Si, with 4 N at 1.85 to 1.97 Å. Those two atoms are 2.97 Å apart. Its largest moments, in μB, are 0.78 on N.", "energy_eV": {"HSE06": -1472.521}, "of_which_Kumagai_Oba_correction_eV": 0.202, "nearest_atoms": ["C -0.34 0.14 1.44", "Ti 0.34 -0.14 -1.44", "N -0.03 0.76 0.28", "N -1.09 -1.02 1.39", "N 0.01 0.70 2.65", "N -1.13 -1.26 -1.57", "N 1.79 -1.34 -1.46", "N 0.31 0.77 -3.09", "N 1.80 -1.34 1.31"], "next_state_found": {"method": "HSE06", "higher_by_eV": {"HSE06": 0.65}, "net_spin_μB": 1, "structure": "One C lies 0.60 Å from a 4-fold site of Si, with 3 N at 1.36 to 1.39 Å. One Ti lies on a 4-fold site of Si, with 5 N at 1.87 to 2.69 Å. Those two atoms are 3.02 Å apart. Its largest moments, in μB, are 0.76 on N."}}, {"method": "HSE06", "charge": 0, "stable_for_fermi_levels_eV": [0.77, 3.35], "net_spin_μB": 0, "structure": "One Ti lies on a 4-fold site of Si, with 4 N at 1.87 to 1.91 Å. One C lies on a 4-fold site of Si, with 4 N at 1.47 to 1.54 Å. Those two atoms are 3.04 Å apart.", "energy_eV": {"HSE06": -1471.748}, "of_which_Kumagai_Oba_correction_eV": 0, "nearest_atoms": ["Ti 1.51 -0.20 0.00", "C -1.51 0.20 0.00", "N -0.34 -0.69 0.00", "N -2.75 -0.67 0.00", "N -1.49 1.07 1.27", "N -1.48 1.07 -1.27", "N 1.41 1.66 0.00", "N 2.45 -0.62 -1.58", "N 2.45 -0.62 1.58"], "next_state_found": {"method": "HSE06", "higher_by_eV": {"HSE06": 0.05}, "net_spin_μB": 0, "structure": "One Ti lies on a 4-fold site of Si, with 5 N at 1.87 to 2.77 Å. One C lies on a 4-fold site of Si, with 4 N at 1.47 to 1.59 Å. Those two atoms are 2.88 Å apart."}}, {"method": "HSE06", "charge": -1, "stable_for_fermi_levels_eV": [3.35, 4.17], "net_spin_μB": 1, "structure": "One Ti lies 0.48 Å from a 4-fold site of Si, with 5 N at 1.93 to 2.42 Å. One C lies 0.59 Å from a 4-fold site of Si, with 3 N at 1.34 to 1.40 Å. Those two atoms are 2.92 Å apart. Its largest moments, in μB, are 0.86 on Ti.", "energy_eV": {"HSE06": -1468.398}, "of_which_Kumagai_Oba_correction_eV": 0.2, "nearest_atoms": ["Ti -1.34 0.57 0.00", "C 1.34 -0.57 0.00", "N 0.04 -0.86 0.00", "N 2.01 -0.53 1.24", "N 2.01 -0.53 -1.24", "N -1.79 1.44 1.67", "N -1.79 1.44 -1.67", "N -3.13 -0.65 0.00", "N 0.76 1.77 0.00"], "next_state_found": {"method": "HSE06", "higher_by_eV": {"HSE06": 0.37}, "net_spin_μB": 1, "structure": "One C lies 0.62 Å from a 4-fold site of Si, with 3 N at 1.38 to 1.44 Å. One Ti lies on a 4-fold site of Si, with 4 N at 1.86 to 1.95 Å. Those two atoms are 3.01 Å apart. Its largest moments, in μB, are 0.50 on C and 0.22 on Ti."}}, {"method": "HSE06", "charge": -2, "stable_for_fermi_levels_eV": [4.17, 4.92], "net_spin_μB": 0, "structure": "One C lies 0.79 Å from a 4-fold site of Si, with 3 N at 1.41 to 1.52 Å and 1 Ti at 2.19 Å. One Ti lies 0.35 Å from a 4-fold site of Si, with 4 N at 1.90 to 2.03 Å and 1 C at 2.19 Å. Those two atoms are 2.19 Å apart.", "energy_eV": {"HSE06": -1464.224}, "of_which_Kumagai_Oba_correction_eV": 0.812, "nearest_atoms": ["C 0.87 0.52 0.40", "Ti -0.87 -0.52 -0.40", "N -0.23 0.23 1.22", "N 2.20 -0.03 0.86", "N 0.95 1.81 -0.40", "N -0.32 -0.03 -2.15", "N -1.43 -2.37 -0.44", "N -2.76 0.23 -0.43", "Si 1.02 0.95 -1.91"], "next_state_found": {"method": "HSE06", "higher_by_eV": {"HSE06": 0.02}, "net_spin_μB": 2, "structure": "One Ti lies 0.53 Å from a 4-fold site of Si, with 5 N at 1.95 to 2.38 Å. One C lies 0.75 Å from a 4-fold site of Si, with 3 N at 1.37 to 1.46 Å. Those two atoms are 2.97 Å apart. Its largest moments, in μB, are 0.91 on Ti and 0.62 on C."}}, {"method": "HSE06", "charge": -3, "stable_for_fermi_levels_eV": [4.92, 5.52], "net_spin_μB": 1, "structure": "One C lies between the sites, with 3 N at 1.43 to 1.51 Å and 1 Si at 1.88 Å. One Ti lies 0.42 Å from a 4-fold site of Si, with 4 N at 1.91 to 2.07 Å. A 4-fold site of Si is empty, 1.02 Å from the C and 2.66 Å from the Ti. Those two atoms are 3.12 Å apart. Its largest moments, in μB, are 0.90 on Ti.", "energy_eV": {"HSE06": -1459.308}, "of_which_Kumagai_Oba_correction_eV": 1.822, "nearest_atoms": ["C 0.67 0.16 1.07", "Ti -1.25 -0.75 -1.22", "N -0.57 -0.29 0.50", "N 0.73 1.55 1.60", "N 1.88 -0.40 0.35", "Si 0.63 0.45 2.93", "N 0.55 1.59 -1.50", "N -0.64 -0.44 -3.02", "N -1.83 -2.71 -1.28", "N -3.23 -0.16 -1.29"], "next_state_found": {"method": "HSE06", "higher_by_eV": {"HSE06": 0.07}, "net_spin_μB": 1, "structure": "One C lies 0.75 Å from a 4-fold site of Si, with 3 N at 1.41 to 1.53 Å and 1 Ti at 2.18 Å. One Ti lies 0.43 Å from a 4-fold site of Si, with 5 N at 1.96 to 2.68 Å and 1 C at 2.18 Å. Those two atoms are 2.18 Å apart. Its largest moments, in μB, are 0.84 on Ti."}}, {"method": "HSE06", "charge": -4, "stable_for_fermi_levels_eV": [5.52, 5.78], "net_spin_μB": 0, "structure": "One C lies between the sites, with 2 N at 1.38 to 1.54 Å, 1 Si at 1.93 Å and 1 Ti at 2.00 Å. One Ti lies 0.34 Å from a 4-fold site of Si, with 5 N at 1.89 to 2.52 Å and 1 C at 2.00 Å. A 4-fold site of Si is empty, 1.13 Å from the C and 2.80 Å from the Ti. Those two atoms are 2.00 Å apart. Of the host's other atoms, these have drawn together: N–Si from 3.11 to 1.93 Å.", "energy_eV": {"HSE06": -1453.786}, "of_which_Kumagai_Oba_correction_eV": 3.138, "nearest_atoms": ["C -0.19 0.28 0.43", "Ti 0.52 -1.47 -0.19", "N 0.96 0.36 -0.32", "N -1.56 -0.05 -0.19", "N -0.33 2.24 -1.85", "Si -0.21 1.06 2.19", "N -0.04 -2.26 1.49", "N -0.09 -2.11 -1.93", "N 2.43 -2.30 -0.24", "N 0.31 2.56 1.53"], "next_state_found": {"method": "HSE06", "higher_by_eV": {"HSE06": 0.22}, "net_spin_μB": 0, "structure": "One C lies between the sites, with 2 N at 1.44 to 1.46 Å, 1 Ti at 1.96 Å and 1 Si at 2.14 Å. One Ti lies 0.50 Å from a 4-fold site of Si, with 5 N at 1.94 to 2.50 Å and 1 C at 1.96 Å. A 4-fold site of Si is empty, 1.57 Å from the C and 3.39 Å from the Ti. Those two atoms are 1.96 Å apart."}}, {"method": "HSE06", "charge": -5, "stable_for_fermi_levels_eV": null, "net_spin_μB": 1, "structure": "One C lies between the sites, with 2 N at 1.42 to 1.56 Å, 1 Si at 1.86 Å and 1 Ti at 2.03 Å. One Ti lies on a 4-fold site of Si, with 4 N at 1.92 to 2.07 Å and 1 C at 2.03 Å. A 4-fold site of Si is empty, 1.22 Å from the C and 2.95 Å from the Ti. Those two atoms are 2.03 Å apart. Of the host's other atoms, these have drawn together: N–Si from 3.11 to 1.94 Å. Of the host's other atoms, these have drawn apart: Si–N from 1.74 to 2.44 Å. Its largest moments, in μB, are 0.64 on Ti.", "energy_eV": {"HSE06": -1447.714}, "of_which_Kumagai_Oba_correction_eV": 4.893}, {"method": "HSE06", "charge": -6, "stable_for_fermi_levels_eV": null, "net_spin_μB": 0, "structure": "One C lies between the sites, with 2 N at 1.42 to 1.55 Å, 1 Si at 1.86 Å and 1 Ti at 2.03 Å. One Ti lies 0.34 Å from a 4-fold site of Si, with 4 N at 1.93 to 2.10 Å and 1 C at 2.03 Å. A 4-fold site of Si is empty, 1.24 Å from the C and 2.99 Å from the Ti. Those two atoms are 2.03 Å apart. Of the host's other atoms, these have drawn together: N–Si from 3.11 to 1.95 Å. Of the host's other atoms, these have drawn apart: Si–N from 1.74 to 2.47 Å.", "energy_eV": {"HSE06": -1441.435}, "of_which_Kumagai_Oba_correction_eV": 6.761}], "search": {"charges_tried": [-6, -5, -4, -3, -2, -1, 0, 1, 2, 3, 4], "r2SCAN_relaxations_in_the_small_cell": 669, "r2SCAN_relaxations_in_the_main_cell": 72, "HSE06_relaxations": 44}, "host_crystal": {"lattice": "relaxed in r²SCAN", "primitive_cell_Å": ["0.0000 0.0000 -2.9056", "3.8027 -6.5865 0.0000", "-7.6055 0.0000 0.0000"], "atoms_Å": ["Si -4.0126 -3.9121 -2.1792", "Si 0.2099 -2.6744 -0.7264", "Si 1.3817 -5.4311 -0.7264", "Si -5.1844 -1.1554 -2.1792", "Si -2.2112 -1.5190 -2.1792", "Si -1.5916 -5.0676 -0.7264", "N -3.8027 -2.1955 -2.1792", "N 0.0000 -4.3910 -0.7264", "N -2.4278 -4.6168 -2.1792", "N -1.3750 -1.9697 -0.7264", "N -4.8211 -4.4109 -0.7264", "N 1.0184 -2.1756 -2.1792", "N 1.4094 -6.3806 -2.1792", "N -5.2121 -0.2059 -0.7264"], "static_permittivity_in_r2SCAN_xx_yy_zz": [7.7, 7.7, 7.7], "supercells": {"small": {"atoms": 84, "nearest_image_Å": 9.6}, "main": {"atoms": 168, "nearest_image_Å": 13.2, "matrix": [[0, 2, 1], [0, 1, -1], [-4, -1, 0]], "k_point": [0.105, -0.188, -0.292]}, "large": {"atoms": 336, "nearest_image_Å": 16.3}}}, "notes_on_the_results": {"notes_with_values_in_HSE06_unless_they_name_another_method": ["C_Si–Ti_Si(-2) has another spin within 0.1 eV, so its spin is undecided.", "C_Si–Ti_Si(-4) has more electrons than such parts usually hold, near the conduction band, so some may be the host's own.", "C_Si–Ti_Si(-4) has a charge correction of 3.1 eV, so its energy is less sure.", "C_Si–Ti_Si(+2) has a state in which atoms of the host have joined or left their sites, which isn't counted, whether the host or a guest holds the further holes. It would lie under the less positive charges for a Fermi level below 0.44 eV.", "C_Si(-4) is metastable: in r²SCAN the same atoms are 0.20 eV lower as another defect, which isn't counted and wasn't itself searched. There: One N lies between the sites, with 1 C at 1.28 Å, 2 Si at 1.79 to 2.11 Å and 1 N at 2.21 Å. One C lies 0.39 Å from a 3-fold site of N, with 1 N at 1.28 Å and 2 Si at 1.79 to 1.83 Å. A 4-fold site of Si is empty, 2.39 Å from the N and 1.98 Å from the C. Those two atoms are 1.28 Å apart.", "C_Si(-4) has more electrons than such parts usually hold, near the conduction band, so some may be the host's own.", "C_Si(-4) has a charge correction of 3.4 eV, so its energy is less sure.", "C_Si(+2) has a state in which atoms of the host have joined or left their sites, which isn't counted, whether the host or a guest holds the further holes. It would lie under the less positive charges for a Fermi level below 0.19 eV."]}, "run_times": ["search of many r²SCAN relaxations, four at a time, in the small cell, 13 runs (84 atoms): 584 to 1,920 s each on 16 vCPUs (AMD EPYC).", "r²SCAN relaxation, in the main cell, 74 runs: 46 to 265 s each on 8 vCPUs (AMD EPYC, Intel Xeon).", "HSE06 band edges, in the primitive cell (14 atoms): 13 s on 32 vCPUs (AMD EPYC).", "r²SCAN band edges, in the primitive cell, 2 runs (14 atoms): 4 to 16 s each on 32 vCPUs (AMD EPYC).", "HSE06 relaxation, in the main cell, 45 runs: 5 to 26 s each on one H100.", "r²SCAN relaxation, in the large cell: 35 s on 32 vCPUs (AMD EPYC).", "r²SCAN relaxation, in the large cell, 6 runs: 6 to 10 s each on one H100.", "PBE0 relaxation, in the main cell, 7 runs: 5 to 11 s each on one H100.", "PBE0 band edges, in the primitive cell (14 atoms): 11 s on 32 vCPUs (AMD EPYC)."]}